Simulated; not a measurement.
{"fragment": "CH3", "formula": "CH3", "covered_by": "hfac*, 3 in the cell, or 1.7 a nm²", "abbreviations": {"hfac": "hexafluoroacetylacetonate, C5HO2F6"}, "face": "Rh(211)", "about": "Part of a network of reactions for the thermal atomic layer deposition of Rh on itself. The slab was cut from the crystal at rev-vdW-DF2's lattice (a = 3.811 Å), and is 8.4 Å thick, with its lowest 50% of atoms held. It has (111) terraces three atoms wide, between (100) steps. In rev-vdW-DF2's tests of this slab with Cl, CO and an adatom, a finer k-mesh than the energies' moved an energy of adsorption by up to 0.02 eV (1.3%), a wider cell (where the site was the same) by 0.006 eV (0.4%), and more held layers by 0.03 eV (1.7%), where the percentages are of those energies' mean size. The clean slab has no moment in rev-vdW-DF2, but r²SCAN+rVV10 has a magnetic state that is 2 meV an atom lower, which isn't used.", "method": "Plane-wave PAW DFT in our DFT code. rev-vdW-DF2 made the structures and vibrations, from starts that learned potentials proposed, and r²SCAN+rVV10, optB88-vdW and RPBE are single points on those structures. optB88-vdW is close kin to rev-vdW-DF2, so their agreement shows little. RPBE has no dispersion, so it binds large fragments too weakly, to the slab and to each other. A star marks what is adsorbed. Energies are electronic, with no zero-point energy unless they say so. PET-MAD ran with D3 dispersion. The slab is Rh120, with its lowest 60 atoms held, in a cell of 1.78 nm² by 27.5 Å, with a dipole correction. Its k-mesh is 2×2 shifted for structures and 2×2 shifted for energies, which are extrapolated from a Gaussian smearing of 0.2 eV. Each energy had a search for lower electronic states. rev-vdW-DF2's also tested for a magnet, and the other methods have spin only where it found one. In a bond or a structure the slab's atoms are marked (s) and the layer's (l), and z is from the slab's highest atom under the layer alone. Atoms count as bonded within 1.22 times the sum of their covalent radii plus 0.1 Å, and hollows of different stacking aren't told apart. Wavenumbers are with the slab held still, so by the reduced mass the stretch of a bond to one of its atoms is too low, by up to about half where that atom is much the lighter. The layer is held still too, so the stretch of a heavy atom's bond to one of its light atoms can be several times too low. The layer's copies are spectators, and whatever the equation names is added to them. Every structure has that same count, which stay whole on the slab but are arranged anew, and its energy is taken against the layer alone, as its own search arranged it, which needn't be the lowest way. What is added can squeeze the spectators into the rest of a small cell, which can cost more than on a wide face at this coverage. Only a metal atom that is added, bare or in a complex, may bond to spectators, and not if one of its ligands is their like. Any other bond to one counts as another species, and so as another step. Whether such a layer would form, or last at a process's temperature, isn't tested here.", "the_layer_alone_in_rev-vdW-DF2": {"copies_by_their_bonds": {"C to 1 Rh (×2); O to 1 Rh (×2)": 3}}, "known_errors": ["Against 9 binding energies of H, O and small molecules on Ru, Rh and Ir, derived from measurements, the mean absolute error was 0.33 eV (29% of the mean size) in rev-vdW-DF2, 0.49 (43%) in r²SCAN+rVV10, 0.33 (29%) in optB88-vdW and 0.29 (25%) in RPBE. In rev-vdW-DF2, all of them were too strong. RPBE's error is mostly that of NH₃ and two alkanes, which it binds too weakly or not at all. In rev-vdW-DF2, 7 differences between them of over 0.2 eV (0.61 on average) were 25% off, and 100% had the right sign. So rev-vdW-DF2 missed our pass mark (0.2 eV and 25%, with differences under 50% off and 85% right in sign). Trends between faces are barely tested. No measured case had a halogen, a precursor or a large ligand, or was on Mo or a compound.", "That check is of clean faces. Among spectators only two values were checked, water's binding among O on Ru and CO's barrier to burning among O on Rh (with 0.44 of a layer, against the measured 0.5), and the mean absolute error was 0.18 eV (20% of the mean size) in rev-vdW-DF2, 0.33 (37%) in r²SCAN+rVV10, 0.18 (21%) in optB88-vdW and 0.27 (30%) in RPBE. These are too few for a pass.", "A lower arrangement may exist. A fragment that is no step's reactant has seldom had such a start.", "Of 161 random states and tops on covered faces, a search twice as long from another seed found one lower by over 0.1 eV for 29 (18%), by 1.12 eV at most, and only a higher one for 25. It found one for 1 of the 2 that had none.", "In 14 random cases with no spin in the narrower cells, VASP's r²SCAN+rVV10 gave the saddles' heights over their two ends within 0.008 eV of this program's on average (1.0% of their mean size), and 0.04 eV at worst."], "search": "The learned potential PET-MAD relaxed 66 starts, and then 32 changes to the lowest. Some were set aside, as it bonded to a spectator (8 starts). Another learned potential relaxed the lowest again. DFT relaxed 4 of the proposed structures.", "reaction": "CH3(g) → CH3*", "its_energy_eV": {"covered": {"rev-vdW-DF2": -2.49, "r²SCAN+rVV10": -2.44, "optB88-vdW": -2.42, "RPBE": -1.92, "range": "0.57 eV, 25% of their mean size (0.07 eV without RPBE)", "signs": "agree"}, "clean": {"rev-vdW-DF2": -2.43, "r²SCAN+rVV10": -2.4, "optB88-vdW": -2.35, "RPBE": -1.88}}, "rise_from_the_clean_face_eV": {"rev-vdW-DF2": -0.06, "r²SCAN+rVV10": -0.04, "optB88-vdW": -0.08, "RPBE": -0.04, "range": "0.04 eV, of values near zero (0.04 eV without RPBE)", "signs": "agree"}, "in_rev-vdW-DF2": {"bonded": "C to 2 Rh; H to 1 Rh", "bonded_on_the_clean_face": "C to 2 Rh; H to 1 Rh", "bonds_to_the_slab_Å": {"C1–Rh(s)": [2.1, 2.29], "H2–Rh(s)": [1.94]}, "own_bonds_Å": {"C1–H2": 1.15, "C1–H3": 1.1, "C1–H4": 1.1}, "bader_charge_e": -0.12, "bader_charges_e": {"C1": -0.27, "H2": 0.01, "H3": 0.06, "H4": 0.07}, "work_function_eV": {"the_layer_alone": 5.8, "with_it": 5.7}, "wavenumbers_cm-1": "99 192 205 433 609 633 1219 1244 1377 2463 2942 3030", "to_the_nearest_spectators_Å": ["H4–F(l) 2.47", "H3–F(l) 3.31", "C1–O(l) 4.20"], "structure_Å": "C1 0.00 0.00 1.69; H2 -0.26 1.11 1.85; H3 -0.78 -0.54 2.25; H4 1.00 -0.12 2.13; Rh(s) -0.39 1.42 -0.06; Rh(s) 0.10 -1.17 -0.05; F(l) 3.12 0.82 2.99; F(l) -3.11 -2.86 1.92; O(l) 0.49 -4.16 2.00"}, "notes": ["Some of the clean face's values are from a cell of another width."], "run_times": ["a search for a fragment's layers with the learned potential PET-MAD (218 atoms): 7,872 s on 16 vCPUs (AMD EPYC).", "anneals by molecular dynamics, and relaxations with a learned potential, and not DFT (162 atoms): 142 s on one shared H100.", "relaxations with a learned potential, and not DFT, 2 runs (162 to 166 atoms): 2 to 3 s each on one shared H100.", "rev-vdW-DF2 relaxation of a slab in our DFT code, 9 runs (162 to 166 atoms): 321 to 1,578 s each on 16 vCPUs (AMD EPYC, Intel Xeon).", "rev-vdW-DF2 single point on a slab in our DFT code, with a search for lower electronic states, 3 runs (162 to 166 atoms): 86 to 1,122 s each on 16 vCPUs (AMD EPYC).", "a search for a fragment's poses with the learned potential PET-MAD (124 atoms): 188 s on 16 vCPUs (Intel Xeon).", "a search for a fragment's poses among spectators with the learned potential PET-MAD (166 atoms): 1,038 s on 16 vCPUs (Intel Xeon).", "r²SCAN+rVV10 single point on a slab in our DFT code, with a search for lower electronic states, 2 runs (162 to 166 atoms): 404 to 538 s each on 16 vCPUs (AMD EPYC).", "optB88-vdW single point on a slab in our DFT code, with a search for lower electronic states, 2 runs (162 to 166 atoms): 137 to 151 s each on 16 vCPUs (AMD EPYC).", "RPBE single point on a slab in our DFT code, with a search for lower electronic states, 2 runs (162 to 166 atoms): 92 to 103 s each on 16 vCPUs (AMD EPYC).", "rev-vdW-DF2 force constants of an adsorbate by finite differences in our DFT code (166 atoms): 1,353 s on 16 vCPUs (AMD EPYC)."]}